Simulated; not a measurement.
{"formula": "Ni4Be3Si", "space_group": "R-3m", "property": "Bader charges", "method": {"name": "r²SCAN, with Bader's analysis of the density", "program": "our DFT code", "known_error": "In our tests on over 100 crystals, our DFT code's and VASP's mean charges of an element differed by 0.01 e in the median, and by about 0.3 e at most, in perchlorates, where our DFT code's match a calculation with all the electrons."}, "notes": ["Sites are numbered by element in the order of the structure's list, and are given only where an element's atoms differ by 0.05 e or more.", "A Bader charge is not an oxidation state: in a salt it's usually smaller, and in an alloy it also counts how the atoms share the space.", "Our own script averages the atoms' charges, and gives any maximum of the density on a bond between two like atoms of a non-metal or metalloid to those atoms.", "Electrons between the atoms, as in an electride, count as an atom's unless the density has a maximum there."], "values": {"mean_charges_e": {"Ni": -1.24, "Be": 1.55, "Si": 0.32}, "charges_of_unlike_sites_e": {"Ni1": -1.1, "Ni2": -1.38}, "mean_basin_volumes_Å3": {"Ni": 14.3, "Be": 2.1, "Si": 10.7}}, "structure": {"cell": {"a": 3.744, "c": 18.34}, "sites": [["Ni", "6c", 0, 0, 0.1228], ["Ni", "6c", 0, 0, 0.3738], ["Be", "3a", 0, 0, 0], ["Be", "6c", 0, 0, 0.2516], ["Si", "3b", 0, 0, 0.5]], "relaxed_in": "r²SCAN", "starting_structure": "a calculated one from the Alexandria database"}, "ground_state": {"method": "r²SCAN", "program": "our DFT code", "energy_above_hull_meV_per_atom": 8, "magnetic_order": "none"}, "run_times": {"this_property": ["Our DFT code, r²SCAN single point with Bader charges (8 atoms, 1,323 k-points): 46 s on 4 vCPUs (Intel Xeon)."]}}